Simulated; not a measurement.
{"formula": "CaAg3Te3", "space_group": "R-3", "property": "electric field gradients and quadrupole couplings", "method": {"name": "r²SCAN+rVV10", "program": "dft", "known_error": "In our tests on 74 crystals, 83 quadrupole couplings of various elements lay typically 10% from the measured ones, and within 25% four times in five, though small ones can be far off."}, "notes": ["The gradients are for atoms at rest. Vzz is the tensor's principal value of largest size. A coupling is the size of eQVzz/h, for the isotope's tabulated quadrupole moment Q (Stone, IAEA, INDC(NDS)-0833, 2021).", "Spin–orbit coupling is left out, which can move the gradients at and beside Te. In our tests it moved some heavy elements' by next to nothing, and Bi's in Bi₂Se₃ by over half."], "caution": "Some of these results are doubtful; see the notes after them.", "structure": {"cell": {"a": 7.736, "c": 22.197}, "sites": [["Ag", "18f", -0.0004, 0.3541, 0.129], ["Ca", "6c", 0, 0, 0.3336], ["Te", "18f", 0.0003, 0.3172, 0.9234]], "relaxed_in": "r²SCAN+rVV10", "starting_structure": "a calculated one from the Alexandria database"}, "values": {"sites": {"Ag": {"Vzz_1e21_V_per_m2": 2.32, "asymmetry": 0.71}, "Ca": {"Vzz_1e21_V_per_m2": 0.42, "asymmetry": 0.0, "Vzz_axis": "along c", "isotope": "43Ca", "quadrupole_coupling_size_MHz": 0.413, "highest_NQR_line_MHz": 0.089}, "Te": {"Vzz_1e21_V_per_m2": 5.36, "asymmetry": 0.77}}}, "ground_state": {"method": "r²SCAN+rVV10", "program": "dft", "energy_above_hull_meV_per_atom": 71, "magnetic_order": "none"}, "notes_on_the_results": {"notes": ["At Ag and Te, a coarser mesh of k-points may change the gradient by up to a quarter, or by 0.04 × 10²¹ V/m² where it is small."]}, "run_times": {"this_property": ["r²SCAN+rVV10 single point with electric field gradients, 2 runs (14 atoms): 18 s (245 k-points) and 52 s (648 k-points) on 16 vCPUs (Intel Xeon)."]}}